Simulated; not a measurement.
{"formula": "Ba3MgIn2", "space_group": "P4/mmm", "property": "orbital make-up of the electronic states", "method": {"name": "r²SCAN, with Löwdin's projections of the states", "program": "our DFT code", "known_error": "In our tests on 61 crystals, our DFT code and VASP agreed within 0.05 eV on a centre and 1 point on a share nine times in ten, but another choice of orbitals often changes a share by 10 to 60% of itself, and typically moves a centre by 0.1 eV, or by 0.3 for an early metal's d and 0.7 for a metal's p."}, "notes": ["Our DFT code projects the states on free atoms' orbitals, made orthogonal by Löwdin's method, and our own script averages over energy, so counts and shares are approximate.", "A shell's centre is the mean energy of the middle 80% of its filled states, over all its element's atoms, and its marks are the means around their 10% and 90% points. Its count includes its share of the bonds, so a formally empty shell has one too.", "Energies are from the Fermi level, and states are counted down to −17 eV. A shell may have gaps between its marks, so its centre is a mean and needn't be a level. Weight in a distant band can pull a mark far out, and the centre too.", "Densities of states are of both spins, and are converged to about 5%, except beside narrow peaks and in dips. Those at the Fermi level are averaged over about 0.1 eV, so beside a steep edge they take in its tail.", "The rest of the states lies in shells that aren't named, such as most elements' outer s, or in no orbital, as between the atoms. Most metals' empty p shells aren't projected on, so their neighbours' counts and shares take in part of that weight.", "The empty d shell of Ba is projected on for the shares, and not for the counts.", "The d shell of Ba is wide enough to take in part of the neighbours' states, so its weight at the Fermi level can be too high.", "These states are calculated without spin–orbit coupling, which would split Ba 5p and In 5p."], "values": {"filled_shells": {"Ba 5p": {"electrons_per_atom": 6.0, "centre_eV": -14.13, "lower_mark_eV": -14.4, "upper_mark_eV": -13.9}, "In 5s": {"electrons_per_atom": 1.7, "centre_eV": -5.0, "lower_mark_eV": -5.6, "upper_mark_eV": -3.5}, "In 5p": {"electrons_per_atom": 2.7, "centre_eV": -0.97, "lower_mark_eV": -4.5, "upper_mark_eV": -0.2}}, "states_at_the_fermi_level_per_eV_per_atom": 0.82, "mean_states_per_eV_per_atom_in_ranges_from_the_fermi_level": {"−1.5 to 0 eV": 0.82, "−0.3 to 0 eV": 0.75, "0 to 0.3 eV": 0.83, "0 to 1.5 eV": 0.76}, "shares_at_the_fermi_level_percent": {"Ba 5d": 44, "In 5p": 38, "In 5s": 2, "the rest": 17}, "states_at_the_fermi_level_per_eV_per_atom_of_its_element": {"Ba 5d": 0.71, "In 5s": 0.045, "In 5p": 0.93}}, "structure": {"cell": {"a": 4.281, "c": 13.044}, "sites": [["Ba", "1a", 0, 0, 0], ["Ba", "2g", 0, 0, 0.32], ["Mg", "1d", 0.5, 0.5, 0.5], ["In", "2h", 0.5, 0.5, 0.1626]], "relaxed_in": "r²SCAN", "starting_structure": "a calculated one from the Alexandria database"}, "ground_state": {"method": "r²SCAN", "program": "our DFT code", "energy_above_hull_meV_per_atom": 75, "magnetic_order": "none"}, "notes_on_the_results": {"notes": ["Within 1.5 eV of the Fermi level the density of states, per eV and atom and averaged over about 0.1 eV, is highest (1.49) at the upper end of that range. Within 1.5 eV of the Fermi level it is lowest (0.38) at the lower end of that range."]}, "run_times": {"this_property": ["Our DFT code, r²SCAN single point with density of states, 2 runs (6 atoms, 192 k-points, 1,125-point k-mesh for the density of states): 33 to 35 s each on 4 vCPUs (AMD EPYC).", "Of these, the runs added for the analysis of the shells (methods run: r²SCAN) used 2.2 vCPU-minutes.", "Of these, the runs added for the analysis of the Fermi level (methods run: r²SCAN) used 2.3 vCPU-minutes.", "A calculation may also rest on runs that weren't added for it."]}}